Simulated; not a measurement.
{"formula": "CsTl2TaO4", "space_group": "Imm2", "property": "Bader charges", "method": {"name": "r²SCAN, with Bader's analysis of the density", "program": "our DFT code", "known_error": "In our tests on over 100 crystals, our DFT code's and VASP's mean charges of an element differed by 0.01 e in the median, and by about 0.3 e at most, in perchlorates, where our DFT code's match a calculation with all the electrons."}, "notes": ["A Bader charge is not an oxidation state: in a salt it's usually smaller, and in an alloy it also counts how the atoms share the space.", "Our own script averages the atoms' charges, and gives any maximum of the density on a bond between two like atoms of a non-metal or metalloid to those atoms.", "The values leave out spin–orbit coupling.", "The remaining notes are on the crystal's structure and ground state.", "In a wide-gap oxide of Ti, V, Nb, Ta, Mo or W, the gap in r²SCAN is typically 0 to 15% below the measured edge of absorption, by our tests."], "values": {"mean_charges_e": {"Cs": 0.86, "Tl": 0.7, "Ta": 2.75, "O": -1.25}, "mean_basin_volumes_Å3": {"Cs": 37.6, "Tl": 33.3, "Ta": 12.5, "O": 18.5}}, "structure": {"cell": {"a": 6.281, "b": 8.751, "c": 6.941}, "sites": [["Cs", "2a", 0, 0, 0], ["Tl", "4d", 0, 0.2147, 0.5178], ["Ta", "2b", 0, 0.5, 0.9869], ["O", "4c", 0.2492, 0, 0.6317], ["O", "4d", 0, 0.3263, 0.8361]], "relaxed_in": "r²SCAN", "starting_structure": "a calculated one from the Open Quantum Materials Database"}, "ground_state": {"method": "r²SCAN", "program": "our DFT code", "energy_above_hull_meV_per_atom": 48, "magnetic_order": "none"}, "run_times": {"this_property": ["Our DFT code, r²SCAN single point with Bader charges (8 atoms, 192 k-points): 29 s on 4 vCPUs (Intel Xeon)."]}}